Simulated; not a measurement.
{"formula": "Sn6Sb2AsTe3", "space_group": "C2/m", "property": "Mössbauer parameters", "of": {"nucleus": "121Sb"}, "method": {"name": "r²SCAN+rVV10", "program": "dft", "known_error": "In our tests its isomer shifts missed 16 measured ones by 0.5 mm/s on average, and its quadrupole couplings missed 83 measured ones of various elements, three of them Sb's, by 10% in the median."}, "notes": ["The parameters are for atoms at rest. Velocities are for the γ ray of 37.13 keV. The coupling is eQVzz, for the ground level's tabulated quadrupole moment Q of −543 mb (Stone, IAEA, INDC(NDS)-0833, 2021).", "The isomer shift is against InSb, from the density at the nucleus by a straight line that is fitted to the measured shifts of 16 sites. In our tests that line put InSb itself at +0.47 mm/s, and not at zero. How well it ranks similar crystals hasn't been tested.", "Spin–orbit coupling is left out, which can move the gradients at and beside Sn, Sb and Te. In our tests it moved some heavy elements' by next to nothing, and Bi's in Bi₂Se₃ by over half."], "caution": "Some of these results are doubtful; see the notes after them.", "values": {"sites": {"Sb": {"isomer_shift_mm_per_s": -0.79, "quadrupole_coupling_mm_per_s": -0.51}}}, "structure": {"cell": {"a": 7.485, "b": 12.908, "c": 7.561, "beta": 108.68}, "sites": [["Sn", "4i", 0.2421, 0, 0.7661], ["Sn", "8j", 0.2352, 0.1594, 0.23], ["Sb", "4g", 0, 0.3342, 0], ["As", "2a", 0, 0, 0], ["Te", "2d", 0, 0.5, 0.5], ["Te", "4h", 0, 0.1699, 0.5]], "relaxed_in": "r²SCAN+rVV10", "starting_structure": "a calculated one from the Alexandria database"}, "ground_state": {"method": "r²SCAN+rVV10", "program": "dft", "energy_above_hull_meV_per_atom": 38, "magnetic_order": "none"}, "notes_on_the_results": {"notes": ["At Sb, a coarser mesh of k-points changes the quadrupole coupling by 0.21 mm/s.", "So its gradient, in 10²¹ V/m², isn't given as a value: Vzz = +1.17 towards a neighbouring Sn and η = 0.21.", "By Löwdin's projections, Sb's valence shell holds 1.63 s and 3.42 p electrons, of which the p orbital along the axis of Vzz holds 1.13 electrons, and the two across it 1.15 each on average. These counts move charge from anions to cations, so they compare only between sites with like neighbours, and to about 0.03 electron. In our tests an imbalance of under 0.2 electron followed the gradient poorly. In a few test crystals an s electron was worth about −19 mm/s of shift, and a p electron +1."]}, "run_times": {"this_property": ["r²SCAN+rVV10 single point with electric field gradients, 2 runs (12 atoms): 20 s (256 k-points) and 38 s (576 k-points) on 16 vCPUs.", "r²SCAN+rVV10 single point (12 atoms, 256 k-points): 20 s on 16 vCPUs (AMD EPYC).", "Together these used 21 vCPU-minutes."]}}